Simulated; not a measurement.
{"formula": "Sr2LaYSe4", "space_group": "P2/m", "property": "band gap", "method": {"name": "HSE06, without phonons or spin–orbit coupling", "program": "dft", "known_error": "In our tests HSE06 closed several narrow gaps, of up to 0.3 eV, and an optical one of 0.75 eV. A zero can also be false where the real crystal has a lower symmetry."}, "notes": ["The calculation keeps the crystal's symmetry, so it could miss a gap that needs orbitals or charges to order, or atoms to pair."], "structure": {"cell": {"a": 7.377, "b": 4.249, "c": 7.488, "beta": 109.04}, "sites": [["Sr", "1a", 0, 0, 0], ["Sr", "1e", 0.5, 0.5, 0], ["La", "1f", 0, 0.5, 0.5], ["Y", "1g", 0.5, 0, 0.5], ["Se", "2m", 0.2567, 0, 0.7421], ["Se", "2n", 0.2636, 0.5, 0.2642]], "relaxed_in": "r²SCAN+rVV10", "starting_structure": "a calculated one from the Alexandria database"}, "values": {"band_gap_eV": 0.0}, "ground_state": {"method": "r²SCAN+rVV10", "program": "dft", "energy_above_hull_meV_per_atom": 47, "band_gap_eV": 0.0, "magnetic_order": "none"}, "run_times": {"this_property": ["HSE06 single point with band energies (8 atoms, 80 k-points, bands at 12 k-points): 28 s on 16 vCPUs (AMD EPYC)."]}}